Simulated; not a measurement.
{"material": "P2₁/m Nb₂Se₃(10-1) on Pnma SrNbO₃(100)", "family": "joints between two conductors", "design": {"substrate": "SrNbO3", "film": "Nb2Se3", "fit": 1}, "method": "One abrupt interface between two stoichiometric slabs in vacuum, at 0 K, with the film strained to the substrate. Indices are on the axes of each space group's standard setting. Each crystal was relaxed beforehand in r²SCAN+rVV10 in VASP. The learned potential PET-MAD ranked its faces and endings, and with D3 chose the arrangement, and but for magnetic metals and some other magnets set the film's thinning and inner displacements and each slab's far face, which DFT holds as they are. r²SCAN+rVV10 in our DFT code (PAW, 480 eV, dipole correction) relaxed up to 6 Å on each side of the interface, and the same atoms of each slab alone, for up to three pairs of endings. The values are those of the pair with the highest work of separation less the cost of its two cuts, which is the potential's less what the bare slabs gain in DFT.", "check_against_measurements": {"summary": "The works were compared with published values for 30 pairs. The 6 pairs of solid elements, whose values rest on estimated surface energies, were 0.27 J/m² off (root mean square), but the 24 of a metal on a carbide, nitride or boride, mostly measured as liquid drops and then raised by 28% (the median by which the solid metals' calculated surface energies exceed their liquids' measured surface tensions), were 1.3 J/m² too high on average, and their differences hardly beat predicting none (1.15 against 1.26 J/m²). The work functions of 41 faces, nearly all of elements, were 0.31 eV off, and 0.11 eV too low on average. Works between other compounds, and the distance, are unchecked. About a fifth of the library was added after this comparison: most of its magnets, ordered alloys and semimetals, every crystal of over 24 atoms, and those with Pr, Nd or a noble gas.", "properties": {"work of separation": {"bar": "missed, with an error in a change of 1.18 J/m², against a bar of 0.45 and 1.44 for predicting no change", "least_change_taken_as_resolved": "1.45 J/m²"}, "contact potential": {"bar": "missed, with an error in a change of 0.41 eV, against a bar of 0.30 and 0.82 for predicting no change", "least_change_taken_as_resolved": "0.45 eV"}}}, "warnings": ["SrNbO₃ is taken to have no magnetic order, and so has no spin here, whether or not r²SCAN would give it a moment.", "Nothing tests how far the two crystals would react in time, or whether this interface could be grown. Other faces, endings or oxygen contents can give very different values."], "caution": "Some of these results are doubtful; see the notes after them.", "substrate": {"formula": "SrNbO3", "space_group": "Pnma", "lattice_lengths_A": [5.676, 8.051, 5.684], "face": "(100)", "cells_in_the_ending": 1, "outer_planes_before_relaxing": "SrNb₂O₂, O₄ at 1.4 Å, Sr₂Nb₂O₂ at 2.9 Å (the cut goes through a plane of Sr₂Nb₂O₂, and leaves it partly filled, with SrNb₂O₂)", "on_the_relaxed_bare_face": "each element's outermost atom lies at a depth of 0.0 Å for Sr, 0.2 Å for O and 0.5 Å for Nb", "bare_work_function_eV": 2.31}, "film": {"formula": "Nb2Se3", "space_group": "P2_1/m", "lattice_lengths_A": [6.554, 3.453, 9.237], "face": "(10-1)", "cells_in_the_ending": 1, "outer_planes_before_relaxing": "Se₂, NbSe at 0.6 Å, Nb₂ at 1.8 Å, NbSe at 3.1 Å", "on_the_relaxed_bare_face": "each element's outermost atom lies at a depth of 0.0 Å for Se and 1.0 Å for Nb", "note": "The lattice lengths are the unstrained crystal's, and the bare levels the strained film's.", "bare_work_function_eV": 4.84}, "fit": "4 cells of Nb₂Se₃(10-1) on 3 of SrNbO₃(100), with [101] along [01-1], in 137.3 Å² and 230 atoms; the film is strained by +0.9% and −1.1% in the plane and +0.3% along its normal", "values": {"work_of_separation_J_per_m2": 1.2, "shortest_distance_across_A": 2.63, "contact_potential_eV": 2.53}, "standard_errors": {}, "definitions": {"work_of_separation_J_per_m2": "The energy to part the interface into two relaxed slabs, with the film still strained.", "shortest_distance_across_A": "The shortest distance between an atom of the substrate and one of the film.", "contact_potential_eV": "The film's work function less the substrate's, on the bare faces that join."}, "search": ["the learned potential PET-MAD, with D3's dispersion, relaxed 48 placings of 3 pairs of endings, and has a work of separation of 1.37 J/m² for this one", "SrNbO₃ ends, before relaxing and in one cell of its face, in SrNb₂O₂, O₄ at 1.4 Å, Sr₂Nb₂O₂ at 2.9 Å (the cut goes through a plane of Sr₂Nb₂O₂, and leaves it partly filled, with SrNb₂O₂)", "Nb₂Se₃ ends, before relaxing and in one cell of its face, in Se₂, NbSe at 0.6 Å, Nb₂ at 1.8 Å, NbSe at 3.1 Å"], "other_endings": ["in the same DFT with SrNbO₃ ending in O₂, Sr₂Nb₂O₂ at 1.3 Å, O₄ at 2.7 Å (the cut goes through a plane of O₄, and leaves it partly filled, with O₂), which ranks 0.06 J/m² behind: contact potential +1.92 eV and work of separation 1.21 J/m², with a bare work function of 2.93 eV for SrNbO₃ and Nb–O nearest across (its joined cell's furthest atom, of O, moved 0.71 Å)", "in the same DFT with SrNbO₃ ending in Sr, O₄ at 1.4 Å, Sr₂Nb₂O₂ at 2.8 Å (the cut goes through a plane of Sr₂Nb₂O₂, and leaves it partly filled, with Sr), which ranks 0.18 J/m² behind: contact potential +2.83 eV and work of separation 1.04 J/m², with a bare work function of 2.01 eV for SrNbO₃ and Se–Sr nearest across (its joined cell's furthest atom, of Sr, moved 1.78 Å; less sure, for a rearranged joined cell)"], "bonding": "shortest distance across 2.63 Å (Se–Nb, the film's atom first); contacts within 1.17 times their covalent radii and 0.7 Å of both atoms' shortest: Se–Nb 8.7 per nm² at 2.63–3.04 Å, Se–Sr 5.1 per nm² at 2.91–3.40 Å, Nb–Nb 2.9 per nm² at 3.26–3.40 Å, Nb–Sr 1.5 per nm² at 3.56–3.61 Å", "structure": {"cell_A": [[5.684, 8.051, 0.0], [-11.368, 8.051, 0.0], [0.0, 0.0, 38.4]], "symbols": "Sr O O O O Sr O Nb Nb O Sr O O O O Sr O Nb Nb O Sr O O O O Sr O Nb Nb O Sr O O O O Sr O Nb Nb O Sr O O O O Sr O Nb Nb O Sr O O O O Sr O Nb Nb O Sr O O O O Sr O Nb Nb O Sr O O O O Sr O Nb Nb O Sr O O O O Sr O Nb Nb O Sr O O O O Sr O Nb Nb O Sr O O O O Sr O Nb Nb O Sr O O O O Sr O Nb Nb O Sr O O O O Sr O Nb Nb O Sr O O O O Sr O Nb Nb O Sr O O O O Sr O Nb Nb O Se Se Se Nb Nb Nb Nb Se Se Se Se Se Se Nb Nb Nb Nb Se Se Se Se Se Se Nb Nb Nb Nb Se Se Se Se Se Se Nb Nb Nb Nb Se Se Se Se Se Se Nb Nb Nb Nb Se Se Se Se Se Se Nb Nb Nb Nb Se Se Se Se Se Se Nb Nb Nb Nb Se Se Se Se Se Se Nb Nb Nb Nb Se Se Se", "substrate_atoms": 150, "positions_from_the_learned_potential_A": [[-5.76, 6.04, 6.59], [-4.41, 12.26, 7.58], [-4.41, 7.86, 7.58], [-1.48, 12.42, 7.81], [-7.16, 7.7, 7.81], [-2.94, 10.07, 8.44], [-5.49, 14.09, 9.28], [-5.7, 8.08, 8.96], [-5.7, 12.06, 8.96], [-0.26, 10.07, 8.95], [-2.94, 14.09, 9.0], [-4.08, 11.76, 10.26], [-4.08, 8.36, 10.26], [-1.2, 12.14, 10.63], [-6.89, 7.99, 10.63], [-5.67, 10.07, 11.74], [-3.02, 14.09, 11.72], [-2.84, 8.08, 11.82], [-2.84, 12.05, 11.82], [-2.64, 10.07, 11.98], [-5.73, 6.04, 11.88], [-4.4, 11.95, 13.1], [-4.4, 8.18, 13.1], [-1.56, 12.21, 13.38], [-7.24, 7.92, 13.38], [-2.84, 10.06, 14.6], [-5.5, 14.09, 14.64], [-5.68, 8.05, 14.66], [-5.68, 12.08, 14.66], [-0.18, 10.06, 14.68], [-8.52, 6.04, 14.72], [-4.15, 11.98, 15.93], [-4.16, 8.13, 15.96], [-1.29, 12.19, 16.17], [-6.98, 7.95, 16.18], [-5.73, 10.03, 17.5], [-2.94, 14.08, 17.36], [-2.87, 8.03, 17.51], [-2.82, 12.09, 17.48], [-2.73, 10.06, 17.41], [-5.66, 6.1, 17.56], [-4.35, 11.97, 18.78], [-4.36, 8.23, 18.83], [-1.5, 12.05, 18.95], [-7.17, 7.99, 18.99], [-3.01, 10.0, 20.03], [-5.53, 14.12, 19.99], [-5.76, 8.05, 20.49], [-5.69, 12.15, 20.19], [0.06, 10.06, 20.05], [-5.76, 14.09, 6.59], [1.28, 4.21, 7.58], [-10.09, 7.86, 7.58], [-7.17, 12.42, 7.81], [4.21, 7.7, 7.81], [-8.62, 10.07, 8.44], [0.2, 6.04, 9.28], [-0.02, 0.03, 8.96], [-0.02, 4.01, 8.96], [-5.94, 10.07, 8.95], [2.75, 6.04, 9.0], [1.6, 3.71, 10.26], [-9.77, 8.36, 10.26], [-6.89, 12.14, 10.63], [4.48, 7.99, 10.63], [0.01, 2.01, 11.74], [2.66, 6.04, 11.72], [-8.53, 8.08, 11.82], [-8.53, 12.05, 11.82], [-8.32, 10.07, 11.98], [-5.73, 14.09, 11.88], [1.28, 3.9, 13.1], [-10.08, 8.18, 13.1], [-7.24, 12.21, 13.38], [4.13, 7.92, 13.38], [-8.53, 10.06, 14.6], [0.18, 6.04, 14.64], [0.0, 0.0, 14.66], [0.0, 4.03, 14.66], [-5.86, 10.06, 14.68], [2.84, 6.04, 14.72], [1.51, 3.91, 15.97], [-9.81, 8.14, 15.94], [-7.01, 12.19, 16.17], [4.38, 7.94, 16.17], [0.0, 2.05, 17.52], [2.7, 6.05, 17.34], [-8.49, 8.01, 17.53], [2.81, 4.07, 17.52], [-8.41, 10.07, 17.47], [-5.66, 14.1, 17.5], [1.36, 4.04, 18.87], [-10.02, 8.09, 18.74], [-7.18, 12.16, 18.93], [4.19, 8.04, 18.94], [-8.52, 10.09, 20.05], [0.02, 6.11, 20.15], [-5.68, 16.06, 20.23], [0.02, 4.01, 20.51], [-5.77, 10.16, 20.13], [-0.08, 6.04, 6.59], [-4.41, 4.21, 7.58], [1.27, 7.86, 7.58], [-1.48, 4.37, 7.81], [-1.48, 7.7, 7.81], [2.75, 10.07, 8.44], [-5.49, 6.04, 9.28], [-0.02, 8.08, 8.96], [-0.02, 12.06, 8.96], [-0.26, 2.02, 8.95], [-2.94, 6.04, 9.0], [-4.08, 3.71, 10.26], [1.6, 8.36, 10.26], [-1.2, 4.08, 10.63], [-1.2, 7.99, 10.63], [0.01, 10.07, 11.74], [-3.02, 6.04, 11.72], [2.84, 8.08, 11.82], [-2.84, 4.0, 11.82], [-2.64, 2.01, 11.98], [-0.05, 6.04, 11.88], [-4.4, 3.9, 13.1], [1.28, 8.18, 13.1], [-1.56, 4.15, 13.38], [-1.56, 7.92, 13.38], [2.84, 10.06, 14.6], [-5.5, 6.04, 14.64], [0.0, 8.05, 14.66], [0.0, 12.08, 14.66], [-0.18, 2.01, 14.68], [-2.84, 6.04, 14.72], [-4.13, 3.93, 15.95], [1.54, 8.17, 15.93], [-1.3, 4.15, 16.19], [-1.32, 7.92, 16.18], [-0.02, 10.06, 17.48], [-2.96, 6.04, 17.43], [2.86, 8.04, 17.48], [-2.8, 4.04, 17.54], [-2.73, 2.01, 17.43], [-0.01, 5.97, 17.64], [-4.36, 3.88, 18.76], [1.34, 8.11, 18.78], [-1.47, 3.95, 19.0], [-1.5, 8.1, 18.95], [2.76, 10.11, 20.08], [-5.51, 5.96, 19.96], [-0.01, 8.0, 20.21], [-5.71, 4.11, 20.24], [0.12, 1.92, 19.98], [1.92, 9.61, 31.68], [-0.48, 3.2, 31.81], [-0.19, 6.62, 31.33], [2.28, 7.09, 30.85], [-1.55, 1.67, 30.09], [-1.59, 4.64, 29.97], [0.25, 7.25, 28.81], [2.76, 7.77, 28.51], [-2.67, 3.1, 28.3], [0.53, 4.63, 28.15], [0.34, 7.37, 25.86], [3.58, 8.96, 25.71], [-1.9, 4.26, 25.5], [0.62, 4.7, 25.21], [2.59, 7.28, 24.13], [2.34, 10.4, 23.99], [-1.42, 4.99, 23.13], [1.09, 5.37, 22.71], [1.33, 8.69, 22.4], [-1.12, 2.48, 22.44], [4.76, 7.59, 31.68], [-9.0, 9.24, 31.81], [2.65, 4.6, 31.33], [-6.25, 13.13, 30.85], [-10.07, 7.71, 30.09], [1.25, 2.63, 29.97], [3.09, 5.24, 28.81], [-5.77, 13.81, 28.51], [0.17, 1.08, 28.3], [-8.0, 10.67, 28.15], [3.18, 5.35, 25.91], [-5.03, 14.95, 25.74], [0.95, 2.18, 25.53], [-7.94, 10.8, 25.19], [-6.19, 13.48, 24.04], [5.29, 8.29, 23.9], [1.41, 2.89, 23.15], [-7.46, 11.44, 22.62], [4.09, 6.83, 22.11], [-9.61, 8.36, 22.29], [-3.76, 13.63, 31.68], [-6.16, 7.23, 31.81], [-5.88, 10.64, 31.33], [-3.41, 11.12, 30.85], [-7.23, 5.7, 30.09], [-7.27, 8.67, 29.97], [-5.43, 11.28, 28.81], [-2.93, 11.8, 28.51], [-8.36, 7.12, 28.3], [-5.16, 8.65, 28.15], [-5.35, 11.4, 25.85], [-2.11, 13.0, 25.75], [-7.58, 8.26, 25.51], [-5.07, 8.74, 25.2], [-3.12, 11.37, 24.15], [-3.32, 14.38, 23.98], [-7.06, 8.94, 23.13], [-4.6, 9.4, 22.7], [-4.29, 12.76, 22.32], [-6.85, 6.45, 22.34], [-0.92, 11.62, 31.68], [-3.32, 5.21, 31.81], [-3.04, 8.63, 31.33], [-0.56, 9.11, 30.85], [-4.39, 3.68, 30.09], [-4.43, 6.66, 29.97], [-2.59, 9.27, 28.81], [-0.09, 9.79, 28.51], [-5.52, 5.11, 28.3], [-2.31, 6.64, 28.15], [-2.51, 9.4, 25.92], [0.69, 10.94, 25.81], [-4.71, 6.23, 25.51], [-2.23, 6.8, 25.17], [-0.48, 9.48, 24.12], [-6.02, 4.34, 23.99], [-4.27, 6.9, 23.1], [-1.8, 7.48, 22.55], [-1.45, 10.94, 22.27], [-3.89, 4.36, 22.25]], "relaxed_positions_A": [[-5.76, 6.04, 6.59], [-4.41, 12.26, 7.58], [-4.41, 7.86, 7.58], [-1.48, 12.42, 7.81], [-7.16, 7.7, 7.81], [-2.94, 10.07, 8.44], [-5.49, 14.09, 9.28], [-5.7, 8.08, 8.96], [-5.7, 12.06, 8.96], [-0.26, 10.07, 8.95], [-2.94, 14.09, 9.0], [-4.08, 11.76, 10.26], [-4.08, 8.36, 10.26], [-1.2, 12.14, 10.63], [-6.89, 7.99, 10.63], [-5.67, 10.07, 11.74], [-3.02, 14.09, 11.72], [-2.84, 8.08, 11.82], [-2.84, 12.05, 11.82], [-2.64, 10.07, 11.98], [-5.73, 6.04, 11.88], [-4.4, 11.95, 13.1], [-4.4, 8.18, 13.1], [-1.56, 12.21, 13.38], [-7.24, 7.92, 13.38], [-2.84, 10.06, 14.6], [-5.5, 14.09, 14.64], [-5.68, 8.05, 14.66], [-5.68, 12.08, 14.66], [-0.18, 10.06, 14.68], [-8.52, 6.04, 14.72], [-4.15, 11.98, 15.92], [-4.16, 8.12, 15.97], [-1.3, 12.18, 16.17], [-6.97, 7.96, 16.19], [-5.72, 10.06, 17.49], [-2.94, 14.07, 17.35], [-2.86, 8.04, 17.52], [-2.83, 12.1, 17.48], [-2.74, 10.07, 17.41], [-5.67, 6.06, 17.57], [-4.38, 11.95, 18.76], [-4.37, 8.26, 18.86], [-1.49, 12.09, 18.95], [-7.2, 7.94, 19.02], [-3.03, 10.07, 20.06], [-5.54, 14.1, 19.99], [-5.79, 8.0, 20.36], [-5.71, 12.15, 20.22], [0.08, 10.07, 20.07], [-5.76, 14.09, 6.59], [1.28, 4.21, 7.58], [-10.09, 7.86, 7.58], [-7.17, 12.42, 7.81], [4.21, 7.7, 7.81], [-8.62, 10.07, 8.44], [0.2, 6.04, 9.28], [-0.02, 0.03, 8.96], [-0.02, 4.01, 8.96], [-5.94, 10.07, 8.95], [2.75, 6.04, 9.0], [1.6, 3.71, 10.26], [-9.77, 8.36, 10.26], [-6.89, 12.14, 10.63], [4.48, 7.99, 10.63], [0.01, 2.01, 11.74], [2.66, 6.04, 11.72], [-8.53, 8.08, 11.82], [-8.53, 12.05, 11.82], [-8.32, 10.07, 11.98], [-5.73, 14.09, 11.88], [1.28, 3.9, 13.1], [-10.08, 8.18, 13.1], [-7.24, 12.21, 13.38], [4.13, 7.92, 13.38], [-8.53, 10.06, 14.6], [0.18, 6.04, 14.64], [0.0, 0.0, 14.66], [0.0, 4.03, 14.66], [-5.86, 10.06, 14.68], [2.84, 6.04, 14.72], [1.52, 3.9, 15.97], [-9.8, 8.15, 15.91], [-7.0, 12.19, 16.16], [4.39, 7.94, 16.17], [-0.01, 2.02, 17.51], [2.7, 6.05, 17.33], [-8.51, 8.01, 17.49], [2.83, 4.07, 17.51], [-8.41, 10.07, 17.48], [-5.66, 14.08, 17.51], [1.36, 4.07, 18.89], [-10.05, 8.08, 18.7], [-7.18, 12.16, 18.92], [4.18, 8.09, 18.93], [-8.52, 10.08, 20.06], [-0.11, 6.1, 20.15], [-5.67, 16.05, 20.2], [0.04, 4.04, 20.39], [-5.82, 10.16, 20.12], [-0.08, 6.04, 6.59], [-4.41, 4.21, 7.58], [1.27, 7.86, 7.58], [-1.48, 4.37, 7.81], [-1.48, 7.7, 7.81], [2.75, 10.07, 8.44], [-5.49, 6.04, 9.28], [-0.02, 8.08, 8.96], [-0.02, 12.06, 8.96], [-0.26, 2.02, 8.95], [-2.94, 6.04, 9.0], [-4.08, 3.71, 10.26], [1.6, 8.36, 10.26], [-1.2, 4.08, 10.63], [-1.2, 7.99, 10.63], [0.01, 10.07, 11.74], [-3.02, 6.04, 11.72], [2.84, 8.08, 11.82], [-2.84, 4.0, 11.82], [-2.64, 2.01, 11.98], [-0.05, 6.04, 11.88], [-4.4, 3.9, 13.1], [1.28, 8.18, 13.1], [-1.56, 4.15, 13.38], [-1.56, 7.92, 13.38], [2.84, 10.06, 14.6], [-5.5, 6.04, 14.64], [0.0, 8.05, 14.66], [0.0, 12.08, 14.66], [-0.18, 2.01, 14.68], [-2.84, 6.04, 14.72], [-4.12, 3.95, 15.94], [1.54, 8.17, 15.92], [-1.29, 4.15, 16.2], [-1.31, 7.93, 16.19], [-0.03, 10.05, 17.48], [-2.93, 6.04, 17.46], [2.84, 8.02, 17.48], [-2.8, 4.03, 17.52], [-2.75, 2.0, 17.41], [0.01, 6.0, 17.61], [-4.35, 3.87, 18.76], [1.31, 8.08, 18.78], [-1.46, 3.87, 19.02], [-1.52, 8.17, 18.98], [2.78, 10.07, 20.09], [-5.43, 5.97, 20.01], [-0.03, 8.0, 20.21], [-5.68, 4.07, 20.2], [0.15, 1.91, 20.04], [1.91, 9.64, 31.77], [-0.49, 3.23, 31.89], [-0.2, 6.65, 31.42], [2.27, 7.13, 30.94], [-1.56, 1.7, 30.18], [-1.6, 4.68, 30.06], [0.24, 7.29, 28.9], [2.75, 7.81, 28.59], [-2.68, 3.13, 28.39], [0.52, 4.66, 28.23], [0.32, 7.4, 25.87], [3.55, 8.95, 25.81], [-1.91, 4.28, 25.55], [0.61, 4.75, 25.24], [2.57, 7.31, 24.17], [2.39, 10.39, 24.06], [-1.46, 5.03, 23.19], [1.06, 5.39, 22.72], [1.3, 8.71, 22.44], [-1.12, 2.53, 22.49], [4.75, 7.63, 31.77], [-9.01, 9.27, 31.89], [2.64, 4.64, 31.42], [-6.26, 13.16, 30.94], [-10.08, 7.74, 30.18], [1.24, 2.66, 30.06], [3.09, 5.27, 28.9], [-5.78, 13.85, 28.59], [0.16, 1.12, 28.39], [-8.01, 10.7, 28.23], [3.17, 5.37, 25.93], [-5.03, 14.96, 25.77], [0.95, 2.23, 25.59], [-7.93, 10.83, 25.22], [-6.22, 13.53, 24.07], [5.26, 8.37, 23.99], [1.4, 2.92, 23.18], [-7.48, 11.46, 22.6], [4.12, 6.92, 22.18], [-9.64, 8.39, 22.33], [-3.77, 13.66, 31.77], [-6.17, 7.26, 31.89], [-5.89, 10.67, 31.42], [-3.41, 11.15, 30.94], [-7.24, 5.73, 30.18], [-7.28, 8.7, 30.06], [-5.44, 11.31, 28.9], [-2.94, 11.83, 28.59], [-8.37, 7.16, 28.39], [-5.16, 8.69, 28.23], [-5.37, 11.42, 25.86], [-2.17, 13.0, 25.84], [-7.6, 8.29, 25.57], [-5.09, 8.79, 25.23], [-3.14, 11.37, 24.19], [-3.27, 14.41, 24.02], [-7.1, 8.96, 23.19], [-4.62, 9.38, 22.7], [-4.29, 12.78, 22.35], [-6.81, 6.5, 22.41], [-0.93, 11.65, 31.77], [-3.33, 5.25, 31.89], [-3.04, 8.66, 31.42], [-0.57, 9.14, 30.94], [-4.4, 3.72, 30.18], [-4.44, 6.69, 30.06], [-2.6, 9.3, 28.9], [-0.09, 9.82, 28.59], [-5.52, 5.14, 28.39], [-2.32, 6.67, 28.23], [-2.53, 9.42, 25.95], [0.68, 10.97, 25.84], [-4.73, 6.28, 25.58], [-2.24, 6.82, 25.22], [-0.52, 9.53, 24.16], [-6.1, 4.41, 24.08], [-4.25, 6.9, 23.18], [-1.81, 7.52, 22.6], [-1.44, 11.03, 22.3], [-3.94, 4.35, 22.33]], "largest_force_eV_per_A": 0.018}, "notes_on_the_results": {"warnings": ["Alone, the slab of SrNbO₃ has rearranged, moving an atom of O by 1.2 Å. Its bare levels are that slab's, and the work is measured against it."]}, "run_times": ["structure search with the learned potential PET-MAD and D3 (230 atoms): 664 s on 16 vCPUs (AMD EPYC).", "r²SCAN+rVV10 relaxation of a slab in our DFT code, 4 runs (150 to 230 atoms): 1,107 to 5,302 s each on 16 vCPUs (AMD EPYC).", "r²SCAN+rVV10 single point of a slab in our DFT code (230 atoms): 1,862 s on 60 vCPUs (Intel Xeon).", "r²SCAN+rVV10 single point of a slab in our DFT code, 2 runs (150 atoms): 589 to 759 s each on 16 vCPUs (AMD EPYC).", "r²SCAN+rVV10 relaxation of a slab in our DFT code, 4 runs (80 to 230 atoms): 285 to 1,500 s each on 16 vCPUs (AMD EPYC, Intel Xeon).", "r²SCAN+rVV10 single point of a slab in our DFT code, 4 runs (80 to 230 atoms): 59 to 820 s each on 16 vCPUs (AMD EPYC, Intel Xeon).", "a step, with no result as it stopped with an error, 2 runs: 976 to 1,313 s each on 16 vCPUs (AMD EPYC)."]}